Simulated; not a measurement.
{"guest": "Ir", "face": "Al₃Sc(111)", "about": "Ir in place of Sc, from the face inwards. That bears on whether it gathers at the face of a growing film of Al3Sc, or is buried in it. The face was cut from the crystal with a = 4.09 Å, with Al and Sc outermost.", "method": "Plane-wave PAW DFT in VASP 6.6.1, with its usual datasets at 450 eV. rev-vdW-DF2 made the structures, from the proposals of the learned potential PET-MAD. RPBE, BEEF-vdW and r²SCAN+rVV10 are single points on those, with all lengths scaled to each one's own lattice. The face is an ideal one, in a small cell with no other defect, and energies are electronic unless they say otherwise. The slab is Al54Sc18, 12.0 Å thick with its lowest 24 atoms held, in a cell of 0.87 nm² by 25.3 Å. Its k-mesh is 2×2 shifted for structures and 4×4 shifted for energies, which are extrapolated from a Gaussian smearing of 0.2 eV, and have a dipole correction. The slab's runs have no spin, and each state was tested for a magnet from one start in rev-vdW-DF2. Against rev-vdW-DF2's, lengths are +1.1% in RPBE, +0.1% in BEEF-vdW, -0.3% in r²SCAN+rVV10. The guest is counted from solid Ir, and the atom that it replaces from solid Sc, which needn't be in equilibrium with this compound.", "search": "One Sc atom was replaced in each of 3 of its planes. At each site, PET-MAD relaxed 32 starts up to 1.5 Å off the site, and DFT the lowest one or two that stayed within 2.4 Å of it and left the other atoms on theirs. Any structure in which whole planes of the film had slid was set aside, even if lower, since these values are for the unfaulted film. The guest may be lower between the atoms, on top of the face, or where a neighbour has filled the site, none of which is sought here, and nor is any barrier.", "known_errors": ["Our check against measurements, mostly quoted ones, had only lone atoms in pure metals, with no halogen and only two on a lattice site. It added the interstitials' zero-point energies. For the deepest H's energy against the enthalpy of solution in the bulk, in 14 cases (H), rev-vdW-DF2 was off by a mean 0.11 eV (24% of their mean size), and by 21% in the changes between them, which met our mark. The first figure is 42% in RPBE, 52% in BEEF-vdW and 23% in r²SCAN+rVV10. For the face's state against the deepest, beside the enthalpy of segregation, in 15 cases (C, S, Si and H), rev-vdW-DF2 was off by a mean 0.29 eV (23% of their mean size), and by 56% in the changes between them, which missed our mark. The first figure is 25% in RPBE, 25% in BEEF-vdW and 30% in r²SCAN+rVV10. Those on a lattice site were off by 0.70 eV (50%) and 0.75 eV (79%), against measurements that we had marked beforehand as weak.", "In random samples, the differences between a case's states and tops moved by a mean 0.01 eV (1% of their mean size) and at most 0.10 eV, in 174 cases, with two more k-points each way in rev-vdW-DF2. Lone atoms' formation energies then moved by a mean 0.01 eV (1% of their mean size) and at most 0.14 eV, in 171 cases. The Bader charges' grid wasn't tested.", "Our DFT code, a second code with its own datasets, differed on the energies between states and tops by a mean 0.02 eV (1% of their mean size) and at most 0.14 eV, in 122 cases, and in r²SCAN+rVV10 by a mean 0.02 eV (1% of their mean size) and at most 0.15 eV, in 122 cases. It didn't repeat the formation energies.", "On lattice sites, a larger slab moved those differences in rev-vdW-DF2 by a mean 0.11 eV (13% of their mean size) and at most 0.53 eV, in 18 cases, and the formation energies by a mean 0.09 eV (5% of their mean size) and at most 0.59 eV, in 20 cases.", "Between the atoms, a larger slab moved those differences in rev-vdW-DF2 by a mean 0.08 eV (4% of their mean size) and at most 0.37 eV, in 9 cases, and the formation energies by a mean 0.05 eV (4% of their mean size) and at most 0.20 eV, in 9 cases.", "With three times the starts, on the same potential, 1 of 119 states and 1 of 15 tops were new or over 0.05 eV lower."], "sites": [{"site_under_the_outermost_atoms_Å": 0.2, "the_guest_lies": "in the site", "formation_energy_eV": {"rev-vdW-DF2": 0.38, "RPBE": 0.3, "BEEF-vdW": 0.25, "r²SCAN+rVV10": 0.3, "range": "0.13 eV, 42% of their mean size", "signs": "agree"}, "energy_over_that_at_4.9_Å_eV": {"rev-vdW-DF2": -1.01, "RPBE": -0.87, "BEEF-vdW": -1.04, "r²SCAN+rVV10": -1.18, "range": "0.31 eV, 30% of their mean size", "signs": "agree"}, "in_rev-vdW-DF2": {"move_off_the_site_Å": 0.47, "height_over_the_clean_face's_outermost_atoms_Å": -0.67, "nearest_neighbours_Å": {"Al": [2.47, 2.58, 2.59, 2.71, 2.73, 2.85, 2.89]}, "bader_charge_e": -2.99, "largest_move_of_a_film_atom_Å": 0.12, "it_and_its_neighbours_Å": "Ir 0.00 0.00 -0.67; Al -0.77 -1.30 -2.62; Al 1.76 0.20 -2.54; Al -0.74 1.65 -2.53; Al 0.08 -2.65 -0.09; Al -2.36 -1.24 -0.10; Al 2.53 -1.18 -0.07; Al -2.32 1.62 -0.07"}}, {"site_under_the_outermost_atoms_Å": 2.6, "the_guest_lies": "in the site", "formation_energy_eV": {"rev-vdW-DF2": 0.77, "RPBE": 0.57, "BEEF-vdW": 0.63, "r²SCAN+rVV10": 0.76, "range": "0.20 eV, 29% of their mean size", "signs": "agree"}, "energy_over_that_at_4.9_Å_eV": {"rev-vdW-DF2": -0.62, "RPBE": -0.61, "BEEF-vdW": -0.67, "r²SCAN+rVV10": -0.72, "range": "0.11 eV, 17% of their mean size", "signs": "agree"}, "in_rev-vdW-DF2": {"move_off_the_site_Å": 0.49, "height_over_the_clean_face's_outermost_atoms_Å": -2.97, "nearest_neighbours_Å": {"Al": [2.49, 2.63, 2.63, 2.65, 2.65, 2.82, 2.82]}, "bader_charge_e": -3.07, "largest_move_of_a_film_atom_Å": 0.22, "it_and_its_neighbours_Å": "Ir 0.00 0.00 -2.97; Al -0.71 -1.23 -5.01; Al 0.16 -2.59 -2.54; Al -2.32 -1.15 -2.54; Al 1.79 0.29 -4.90; Al -0.65 1.70 -4.90; Al 2.56 -1.09 -2.53; Al -2.23 1.67 -2.53"}}, {"site_under_the_outermost_atoms_Å": 4.9, "the_guest_lies": "in the site", "formation_energy_eV": {"rev-vdW-DF2": 1.39, "RPBE": 1.17, "BEEF-vdW": 1.29, "r²SCAN+rVV10": 1.48, "range": "0.31 eV, 23% of their mean size", "signs": "agree"}, "in_rev-vdW-DF2": {"move_off_the_site_Å": 0.71, "height_over_the_clean_face's_outermost_atoms_Å": -4.49, "nearest_neighbours_Å": {"Al": [2.51, 2.51, 2.52, 2.53, 2.77, 2.83, 2.84, 2.89]}, "bader_charge_e": -3.21, "largest_move_of_a_film_atom_Å": 0.19, "it_and_its_neighbours_Å": "Ir 0.00 0.00 -4.49; Al 0.35 1.46 -2.48; Al 0.35 -1.47 -2.48; Al 2.01 1.46 -4.94; Al 2.00 -1.47 -4.94; Al -2.09 -0.01 -2.67; Al -0.53 2.74 -4.94; Al -0.52 -2.76 -4.94; Al 1.04 -0.01 -7.19"}}], "run_times": ["rev-vdW-DF2 single points on a crystal at several volumes in VASP, 3 runs (1 to 4 atoms): 359 to 442 s each on 16 vCPUs (AMD EPYC).", "RPBE single points on a crystal at several volumes in VASP, 3 runs (1 to 4 atoms): 30 to 56 s each on 16 vCPUs (AMD EPYC).", "BEEF-vdW single points on a crystal at several volumes in VASP, 3 runs (1 to 4 atoms): 226 to 589 s each on 16 vCPUs (AMD EPYC, Intel Xeon).", "r²SCAN+rVV10 single points on a crystal at several volumes in VASP, 3 runs (1 to 4 atoms): 80 to 231 s each on 16 vCPUs (AMD EPYC).", "a search with the learned potential PET-MAD, 4 runs (72 atoms): 64 to 98 s each on 16 vCPUs (AMD EPYC, Intel Xeon).", "rev-vdW-DF2 relaxation of a slab in VASP, with the learned potential PET-MAD choosing the steps, 7 runs (72 atoms): 391 to 931 s each on 16 vCPUs (AMD EPYC, Intel Xeon).", "rev-vdW-DF2 single point on a slab in VASP, with Bader's charges by critic2, 5 runs (72 atoms): 412 to 720 s each on 16 vCPUs (AMD EPYC, Intel Xeon).", "RPBE, BEEF-vdW and r²SCAN+rVV10 single points on a slab in VASP, 4 runs (72 atoms): 2,075 to 3,068 s each on 16 vCPUs (AMD EPYC, Intel Xeon).", "rev-vdW-DF2 test for spin in VASP, 4 runs (72 atoms): 769 to 1,111 s each on 16 vCPUs (AMD EPYC, Intel Xeon)."]}